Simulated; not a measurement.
{"formula": "Ba2CoO4", "space_group": "P2_1/c", "property": "orbital make-up of the electronic states", "method": {"name": "r²SCAN+U (U = 2.3 eV on Co), with Löwdin's projections of the states", "program": "our DFT code", "known_error": "In our tests on eleven compounds of Cr to Ni, VASP's U, which acts on other orbitals than our DFT code's, gave the d states 1 to 9 points more of the valence edge, in one made the lowest empty state another band's, and moved the d states' centre up by up to 0.4 eV and the anion's p down by up to 0.6 in the five where those were compared, while another choice of orbitals often changes a share by 10 to 60% of itself."}, "notes": ["Our DFT code projects the states on free atoms' orbitals, made orthogonal by Löwdin's method, and our own script averages over energy, so counts and shares are approximate.", "A shell's centre is the mean energy of the middle 80% of its filled states, over all its element's atoms, and its marks are the means around their 10% and 90% points. Its count includes its share of the bonds, so a formally empty shell has one too.", "What a shell has below the lowest energy that is counted, as in the 2s bands of N, O and F, is left out, so its count can be short.", "Energies are from the valence-band top, and states are counted down to −12 eV, or −17 for Ba 5p. A shell may have gaps between its marks, so its centre is a mean and needn't be a level. Weight in a distant band can pull a mark far out, and the centre too.", "The U lowers the filled states of the shell that it acts on and raises the empty ones, so these figures depend on its size.", "The shares of the highest filled and the lowest empty state are means over any states that are degenerate with them. Those within 0.3 eV can differ, since a flatter band nearby can outweigh that state.", "The rest of the states lies in shells that aren't named, such as most elements' outer s, or in no orbital, as between the atoms. Most metals' empty p shells aren't projected on, so their neighbours' counts and shares take in part of that weight.", "The empty d shell of Ba is projected on for the shares, and not for the counts.", "The d shell of Ba is wide enough to take in part of the neighbours' states, so its weight in the filled states can be too high.", "These states are calculated without spin–orbit coupling, which would split Ba 5p.", "The remaining notes are on the crystal's structure and ground state.", "In our tests on oxides, the gap in r²SCAN with a U missed measured ones by 0.5 eV on average, and was about as often too wide as too narrow.", "r²SCAN+U can choose the wrong magnetic order, or give one to a crystal that really has none."], "values": {"filled_shells": {"Ba 5p": {"electrons_per_atom": 5.9, "centre_eV": -10.79, "lower_mark_eV": -11.3, "upper_mark_eV": -9.8}, "Co 3d": {"electrons_per_atom": 6.7, "centre_eV": -4.9, "lower_mark_eV": -6.3, "upper_mark_eV": -1.2}, "O 2p": {"electrons_per_atom": 5.2, "centre_eV": -1.82, "lower_mark_eV": -4.0, "upper_mark_eV": -0.3}}, "shares_within_0.3_eV_of_the_valence_band_top_percent": {"O 2p": 78, "Co 3d": 16, "Ba 5d": 2, "the rest": 4}, "shares_within_0.3_eV_of_the_conduction_band_bottom_percent": {"Co 3d": 67, "O 2p": 27, "Ba 5d": 4, "the rest": 2}, "shares_of_the_highest_filled_state_percent": {"O 2p": 79, "Co 3d": 16, "Ba 5d": 2, "the rest": 3}, "shares_of_the_lowest_empty_state_percent": {"Co 3d": 70, "O 2p": 22, "Ba 5d": 7, "the rest": 1}}, "structure": {"cell": {"a": 5.993, "b": 7.627, "c": 11.764, "beta": 117.89}, "sites": [["Ba", "4e", 0.0395, 0.0039, 0.3085], ["Ba", "4e", 0.3195, 0.1518, 0.0802], ["Co", "4e", 0.3369, 0.7233, 0.0813], ["O", "4e", 0.1382, 0.6729, 0.6379], ["O", "4e", 0.2348, 0.683, 0.4233], ["O", "4e", 0.2964, 0.0076, 0.5754], ["O", "4e", 0.3397, 0.2198, 0.821]], "relaxed_in": "r²SCAN+U (U = 2.3 eV on Co)", "starting_structure": "a calculated one from the Materials Project"}, "ground_state": {"method": "r²SCAN+U", "program": "our DFT code", "energy_above_hull_meV_per_atom": 0, "magnetic_order": "antiferromagnetic"}, "notes_on_the_results": {"notes": ["The highest energy at which Ba 5p holds most of the states is −10.27 eV, and the next band begins 3.85 eV above that."]}, "run_times": {"this_property": ["Our DFT code, r²SCAN+U single point with density of states, 2 runs (56 atoms, 36 k-points, 288-point k-mesh for the density of states, spin-polarised): 7.4 to 7.9 min each on 16 vCPUs (AMD EPYC).", "Of these, the runs added for the analysis of the shells (methods run: r²SCAN+U) used 2.1 vCPU-hours.", "Of these, the runs added for the analysis of the band edges (methods run: r²SCAN+U) used 2.0 vCPU-hours.", "A calculation may also rest on runs that weren't added for it."]}}